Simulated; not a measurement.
{"formula": "PdIrTe4", "space_group": "P2/m", "property": "orbital make-up of the electronic states", "method": {"name": "r²SCAN+rVV10, with Löwdin's projections of the states", "program": "our DFT code", "known_error": "In our tests on 61 crystals, our DFT code and VASP agreed within 0.05 eV on a centre and 1 point on a share nine times in ten, but another choice of orbitals often changes a share by 10 to 60% of itself, and typically moves a centre by 0.1 eV, or by 0.3 for an early metal's d and 0.7 for a metal's p."}, "notes": ["Our DFT code projects the states on free atoms' orbitals, made orthogonal by Löwdin's method, and our own script averages over energy, so counts and shares are approximate.", "A shell's centre is the mean energy of the middle 80% of its filled states, over all its element's atoms, and its marks are the means around their 10% and 90% points. Its count includes its share of the bonds, so a formally empty shell has one too.", "Energies are from the Fermi level, and states are counted down to −12 eV, or −17 for Te 5s and Te 5p. A shell may have gaps between its marks, so its centre is a mean and needn't be a level. Weight in a distant band can pull a mark far out, and the centre too.", "Densities of states are of both spins, and are converged to about 5%, except beside narrow peaks and in dips. Those at the Fermi level are averaged over about 0.1 eV, so beside a steep edge they take in its tail.", "The rest of the states lies in shells that aren't named, such as most elements' outer s, or in no orbital, as between the atoms. Most metals' empty p shells aren't projected on, so their neighbours' counts and shares take in part of that weight.", "These states are calculated without spin–orbit coupling, which would split Ir 5d and Te 5p."], "caution": "The crystal's structure or ground state is in some doubt; see the notes after the results.", "structure": {"cell": {"a": 5.288, "b": 4.011, "c": 8.646, "beta": 126.52}, "sites": [["Pd", "1a", 0, 0, 0], ["Ir", "1h", 0.5, 0.5, 0.5], ["Te", "2m", 0.0891, 0, 0.3502], ["Te", "2n", 0.4162, 0.5, 0.1667]], "relaxed_in": "r²SCAN+rVV10", "starting_structure": "a calculated one from the Alexandria database"}, "values": {"filled_shells": {"Pd 4d": {"electrons_per_atom": 9.1, "centre_eV": -3.68, "lower_mark_eV": -5.3, "upper_mark_eV": -2.1}, "Ir 5d": {"electrons_per_atom": 8.1, "centre_eV": -2.88, "lower_mark_eV": -5.2, "upper_mark_eV": -1.0}, "Te 5s": {"electrons_per_atom": 1.9, "centre_eV": -11.6, "lower_mark_eV": -12.9, "upper_mark_eV": -6.9}, "Te 5p": {"electrons_per_atom": 4.1, "centre_eV": -3.41, "lower_mark_eV": -5.9, "upper_mark_eV": -0.7}}, "states_at_the_fermi_level_per_eV_per_atom": 0.33, "mean_states_per_eV_per_atom_in_ranges_from_the_fermi_level": {"−1.5 to 0 eV": 0.65, "−0.3 to 0 eV": 0.42, "0 to 0.3 eV": 0.27, "0 to 1.5 eV": 0.4}, "shares_at_the_fermi_level_percent": {"Te 5p": 71, "Ir 5d": 13, "Pd 4d": 8, "Te 5s": 3, "the rest": 5}, "states_at_the_fermi_level_per_eV_per_atom_of_its_element": {"Pd 4d": 0.16, "Ir 5d": 0.25, "Te 5s": 0.016, "Te 5p": 0.35}}, "ground_state": {"method": "r²SCAN+rVV10", "program": "our DFT code", "energy_above_hull_meV_per_atom": 1, "magnetic_order": "none"}, "notes_on_the_results": {"notes": ["Within 1.5 eV of the Fermi level the density of states, per eV and atom and averaged over about 0.1 eV, is highest (0.86) at −1.05 eV. Within 1.5 eV of the Fermi level it is lowest (0.25) at +0.45 eV.", "The remaining notes are on the crystal's structure and ground state.", "The crystal's relaxation moved far from the starting structure."]}, "run_times": {"this_property": ["Our DFT code, r²SCAN+rVV10 single point with density of states (6 atoms, 315 k-points, 2,080-point k-mesh for the density of states): 26 s on 16 vCPUs (Intel Xeon)."]}}